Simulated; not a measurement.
{"formula": "Sc7Zr2", "space_group": "P-31m", "property": "optical response and colour of a metal", "method": {"name": "r²SCAN", "program": "dft", "known_error": "In our tests on 21 metals, its reflectance near 633 nm missed the measured one by 4 percentage points in the median, but by 19 to 28 in copper, TiN and AuAl₂, and in an earlier test by 38 in VN."}, "notes": ["The spectrum is that of independent particles, without local fields or spin–orbit coupling. The free electrons' damping isn't calculated, but taken as 0.1 eV. The transitions between bands are smeared by 0.1 eV, and their lifetimes, which would smooth peaks and dips, are left out.", "A reflectance is a flat surface's at normal incidence, and the colour is that of its mirror reflection in daylight. They and ε are means over polarisations. The film is free-standing and has that mean ε, and the sunlight is AM1.5G. The sphere is far smaller than the wavelength, and a value for a range is a mean over photon energy.", "These are the figures of the magnetic order that is given, and can change much with that order. The plasma energy and colour can be far off if the moments are false.", "The lowest plasmon is taken as the first energy at which ε₁ rises through zero with an ε₂ under 2, or under 5 if that zero is sharp. The strongest peak of energy loss can lie far higher. Over 8 eV ε₁ often grazes zero, so the plasmon can be many eV wide, and another zero could have counted. Its energy hasn't been tested against measurement."], "caution": "The crystal's structure or ground state is in some doubt; see the notes after the results.", "structure": {"cell": {"a": 5.62, "c": 8.045}, "sites": [["Sc", "1a", 0, 0, 0], ["Sc", "6k", 0.334, 0, 0.3251], ["Zr", "2c", "1/3", "2/3", 0]], "relaxed_in": "r²SCAN", "starting_structure": "a calculated one from the Alexandria database"}, "values": {"unscreened_plasma_energy_of_free_electrons_eV": 2.01, "least_unscreened_plasma_energy_over_polarisations_eV": 1.77, "polarisation_of_plasmon_and_onset": "across c", "lowest_plasmon_eV": 13.9, "interband_onset_eV": null, "reflectance_percent": {"450 nm": 49, "550 nm": 52, "633 nm": 52, "650 nm": 53}, "permittivity_at_633_nm": {"ε1": -1.8, "ε2": 16}, "interband_ε2": {"0.5 eV": 78, "0.75 eV": 47, "1 eV": 42, "1.25 eV": 31, "1.5 eV": 20, "2 eV": 16, "3 eV": 10, "5 eV": 4.0}, "plasmonic_quality_−ε1/ε2_at_633_nm": 0.11, "colour_CIELAB": {"L*": 77, "a*": -2, "b*": 3, "C*": 3}, "sunlight_absorbed_by_an_opaque_piece_percent": 42, "daylight_through_a_10_nm_film_percent": 29, "width_of_hyperbolic_range_eV": 0.0, "absorption_of_a_small_sphere_in_water_um2_per_um3": {"400 to 700 nm": 20, "700 to 1350 nm": 6.0}, "mean_interband_ε2_from_800_to_2500_nm": 41}, "ground_state": {"method": "r²SCAN", "program": "dft", "energy_above_hull_meV_per_atom": 70, "magnetic_order": "antiferromagnetic", "kind_of_order_is_decided_in_this_method": false}, "notes_on_the_results": {"notes": ["The free electrons' plasma energy is 2.01 eV (2.1 across c and 1.8 along c). The plasmon is given for light polarised across c, where the crystal conducts best. That polarisation's ε₁ first rises through zero at 0.38 eV, but with an ε₂ of 97 that is too damped to count as a plasmon. The lowest zero that is sharp, or has little loss, is the plasmon at 13.90 eV.", "Up to 8 eV, the mean ε₂ of the transitions between bands has a local peak of 6.5 at 6.9 eV. For light polarised across c, the ε₂ of the transitions between bands is already over 1 at 0.3 eV, the lowest energy that is looked at, so no onset is given. A clear window, in which it stays under 1 just above the plasmon, is looked for only where the plasmon lies under 5 eV.", "The absorption of a small sphere of it in water has no strong, clear peak between 0.5 and 5 eV, but rises to 131 μm² per μm³ by 5 eV. The sphere's plasmon needs ε₁ near −3.5 and a small ε₂.", "From 0.73 eV to 0.87 eV, ε₁ is negative for one polarisation and positive for another, and that is the widest of several such stretches. But to count as hyperbolic it has to be larger in size than ε₂ in both, and no such range is 0.05 eV wide. Within that stretch it comes nearest at 0.83 eV, where ε is 2.3 + 46i across c and −2.4 + 52i along c.", "The remaining notes are on the crystal's structure and ground state.", "Another structure of this formula, one built by analogy with a form of Zr₂Ni₇, in space group Cmcm, lies 54 meV per atom below the crystal.", "The magnetic order is undecided, since the lowest states are too close to rank with confidence. DFT often gives a metal weak moments that the real one lacks, so this one's may not be real."]}, "run_times": {"this_property": ["r²SCAN single point with independent-particle optics (9 atoms, 375 k-points, 159 bands, k·p interpolation between the k-points, spin-polarised): 80 s on 16 vCPUs (AMD EPYC)."]}}